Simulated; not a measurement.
{"formula": "Mn2O3", "space_group": "C2/c", "property": "refractive index and optical absorption", "method": {"name": "r²SCAN+U by independent particles, moved to HSE06's gap, without excitons, local fields, phonons or spin–orbit coupling", "program": "dft", "known_error": "We have no test on magnets, and in our tests on 54 other crystals with direct gaps over 1.2 eV, it missed the refractive index measured below the gap by 3% on average."}, "notes": ["The onsets share the error of HSE06's gap. In our tests on 44 magnetic insulators of 3d metals, HSE06 missed the measured gap, mostly an edge of absorption, by 0.7 eV on average, and was usually too wide.", "Coordinates of k are in the reciprocal axes of the conventional cell.", "The remaining notes are on the crystal's structure and ground state.", "In our tests on oxides, the gap in r²SCAN with a U missed measured ones by 0.5 eV on average, and was about as often too wide as too narrow.", "r²SCAN+U can choose the wrong magnetic order, or give one to a crystal that really has none.", "With a U, an order of the d orbitals can distort a crystal far more than it really does."], "caution": "Some of these results are doubtful; see the notes after them.", "values": {"refractive_index_at_long_wavelengths": 2.41, "electronic_permittivity": 5.8, "refractive_index_at_589_nm": 2.62, "refractive_index_at_589_nm_by_polarisation": {"along b": 2.41, "at 60° from a": 2.61, "at 29° from c": 2.83}, "birefringence_at_long_wavelengths": 0.34, "birefringence_at_589_nm": 0.422, "abbe_number": null, "onset_of_direct_absorption_at_1_per_μm_eV": 2.57, "onset_above_band_gap_eV": 0.09, "onset_of_direct_absorption_at_10_per_μm_eV": 2.86, "direct_absorption_at_589_nm_per_μm": 0, "efficiency_of_an_ideal_solar_cell_0.5_μm_thick_by_direct_absorption_percent": 10.6}, "measured": ["Measured on Mn2O3 (phase not stated): refractive index 2.35.", "Measured on Mn2O3 (bixbyite, Ia-3): refractive index 2.45 (at 589 nm, mineral, cubic form stabilised by trace Fe).", "Measured on Mn2O3 (phase not stated): refractive index 2.33 (at 589 nm)."], "structure": {"cell": {"a": 8.312, "b": 5.408, "c": 5.385, "beta": 120.97}, "sites": [["Mn", "8f", 0.0944, 0.2461, 0.0464], ["O", "4e", 0, 0.4132, 0.25], ["O", "8f", 0.1535, 0.1212, 0.7563]], "relaxed_in": "r²SCAN+U (U = 1.7 eV on Mn)", "starting_structure": "a calculated one from the Open Quantum Materials Database"}, "ground_state": {"method": "r²SCAN+U", "program": "dft", "energy_above_hull_meV_per_atom": 42, "magnetic_order": "antiferromagnetic"}, "notes_on_the_results": {"notes": ["Every transition is moved up by 1.42 eV, which makes the least direct gap 2.57 eV, as in HSE06. The band gap in HSE06 is 2.47 eV, and without phonons nothing is absorbed between the two.", "The transition across r²SCAN+U's least direct gap, at the zone-boundary point k = (1, 0, 0), is weak: its Kane energy 2|p|²/m is 0.06 eV, as a mean over polarisations. No transition at that point up to 3.0 eV higher has a mean Kane energy of 1 eV.", "Some polarisation reaches 1 per μm at 2.57 eV, and at 2.82 eV all of them do, a spread of 0.26 eV. The first polarisation lies along b and the last at 50° from a, 90° apart.", "Up to 10 eV, the mean ε₂, smoothed by 0.1 eV, has peaks of 5.1 at 3.4 eV, 6.0 at 5.4 eV, 6.4 at 6.4 eV and 4.9 at 8.0 eV.", "The mean index rises by 0.3376 from 656 to 486 nm, for an Abbe number of 4.8, which doesn't count, since the crystal absorbs at or near those wavelengths.", "Sunlight (AM1.5G) offers 6.5 mA/cm² above the band gap of 2.47 eV, of which a film 500 nm thick on a mirror, with no reflection at its front, absorbs 5.3 by direct transitions. With only the radiative loss of a perfect absorber with that gap, a film's efficiency would be 10.6%. That is as uncertain as the absorption near the edge.", "The shift exceeds the gap that it corrects, so the strength of the absorption near the edge is uncertain. Where that absorption is strong, the index is uncertain too, even at long wavelengths. In a magnet one shift for all transitions is crude, and those within an ion's own shell, which colour many such crystals, are missing.", "The remaining notes are on the crystal's structure and ground state.", "The crystal's relaxation began in space group R-3c with 10 atoms in the primitive cell, and didn't keep that symmetry.", "The crystal lies 42 meV per atom above another structure of this formula, a measured one (COD 9007520) in space group Pbca.", "Against the structure on which the magnetic orders were first compared, the lowest one's relaxation strains the crystal by up to 6.1% and shifts atoms by up to 0.17 Å."]}, "run_times": {"this_property": ["HSE06 single point with band energies (10 atoms, 75 k-points, bands at 7 k-points, spin-polarised): 55 s on 16 vCPUs (Intel Xeon).", "r²SCAN+U single point with independent-particle optics (10 atoms, 392 k-points, 94 bands, k·p interpolation between the k-points, spin-polarised): 78 s on 16 vCPUs (Intel Xeon).", "r²SCAN+U single point with independent-particle optics (10 atoms, 392 k-points, 1 k-point for the optics, 33 empty bands, spin-polarised): 41 s on 16 vCPUs (Intel Xeon).", "Together these used 46 vCPU-minutes."]}}